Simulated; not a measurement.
{"formula": "CoRhSe4", "space_group": "P2/m", "property": "electric field gradients and quadrupole couplings", "method": {"name": "r²SCAN+rVV10", "program": "dft", "known_error": "In our tests on 74 crystals, 83 quadrupole couplings of various elements lay typically 10% from the measured ones, and within 25% four times in five, though small ones can be far off."}, "notes": ["The gradients are for atoms at rest. Vzz is the tensor's principal value of largest size. A coupling is the size of eQVzz/h, for the isotope's tabulated quadrupole moment Q (Stone, IAEA, INDC(NDS)-0833, 2021). A site's number counts its element's sites in the structure's order."], "caution": "Some of these results are doubtful; see the notes after them.", "structure": {"cell": {"a": 5.082, "b": 3.536, "c": 6.183, "beta": 90.04}, "sites": [["Co", "1a", 0, 0, 0], ["Rh", "1f", 0, 0.5, 0.5], ["Se", "2m", 0.2577, 0, 0.3194], ["Se", "2n", 0.2454, 0.5, 0.844]], "relaxed_in": "r²SCAN+rVV10", "starting_structure": "a calculated one from the Alexandria database"}, "values": {"sites": {"Co": {"Vzz_1e21_V_per_m2": 2.05, "asymmetry": 0.33, "Vzz_axis": "at 43° to its shortest bond (to Se)", "isotope": "59Co", "quadrupole_coupling_size_MHz": 20.9, "highest_NQR_line_MHz": 4.42}, "Rh": {"Vzz_1e21_V_per_m2": 1.56, "asymmetry": 0.96}, "Se1": {"Vzz_1e21_V_per_m2": -3.45, "asymmetry": 0.84}, "Se2": {"Vzz_1e21_V_per_m2": -4.01, "asymmetry": 0.92}}}, "ground_state": {"method": "r²SCAN+rVV10", "program": "dft", "energy_above_hull_meV_per_atom": 74, "magnetic_order": "none"}, "notes_on_the_results": {"notes": ["By Löwdin's projections, Co's d orbitals hold 7.83 electrons, and dxy + dx²−y² − (dxz + dyz)/2 − dz² is +0.05, with z along the axis of Vzz. These counts move charge from anions to cations, so they compare only between sites with like neighbours, and to about 0.03 electron. A positive imbalance makes Vzz more positive, but uneven p orbitals, which aren't counted, often outweigh it.", "At Rh, Se1 and Se2, a coarser mesh of k-points may change the gradient by up to a quarter, or by 0.04 × 10²¹ V/m² where it is small.", "Where the asymmetry is near 1, Vzz's sign and axis say little.", "The remaining notes are on the crystal's structure and ground state.", "Another structure of this formula, one built by analogy with a form of CoRhS₄, in space group P2_1/c, lies 74 meV per atom below the crystal."]}, "run_times": {"this_property": ["r²SCAN+rVV10 single point with electric field gradients, 2 runs (6 atoms): 18 s (1,638 k-points) and 25 s (3,456 k-points) on 16 vCPUs (AMD EPYC).", "r²SCAN+rVV10 single point (6 atoms, 768 k-points): 12 s on 16 vCPUs (AMD EPYC).", "Together these used 15 vCPU-minutes."]}}